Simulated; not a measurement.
{"what": "The passage of one W atom through monolayer 1H-MoS₂ with O in place of both S atoms of one column.", "series": ["Metals through monolayer 1H-MoS₂ with O in place of both S atoms of one column (the metal changes)", "W through openings in monolayer 1H-MoS₂ (the opening changes)"], "method": "Plane-wave PAW DFT in our DFT code, with a smooth cutoff about 540 eV, Gaussian smearing of 0.01 eV, a dipole correction and a search for lower electronic states at each minimum and top. Structures, and every value that names no other method, are from r²SCAN+rVV10 on Γ alone, at its own lattice constant. The values of HSE06+rVV10, rev-vdW-DF2, RPBE are single points at those structures, and not their own minima or saddles. HSE06's rVV10 has our DFT code's own fitted damping. RPBE has no dispersion. Each value under energies includes the change that r²SCAN+rVV10 gave on a Γ-centred 3×3 k-mesh. The periodic cell is neutral, with one guest, and the sheet free-standing, with no substrate, metal film or field. Energies are static, with no zero-point or thermal terms, and with collinear spin and no spin–orbit coupling.", "search": "The learned potential PET-MAD-S 1.6 proposed the structures: it dropped the atom on up to ten spots of each face (or of one, where they're alike) and put it at 16 random places in the sheet, all within 2.4 Å of the defect's middle, and relaxed 9 ways through, of which 2 had their minima relaxed in DFT. The minima and tops given here were then relaxed in r²SCAN+rVV10, with every atom free and the cell fixed, the tops by a climbing elastic band. The atom was also dropped into the widest channel in r²SCAN+rVV10 itself. The path is the lowest over all those hops, which may be joined through copies by symmetry. Hops that looked far lower than the highest weren't climbed. No path was tried on which the atom stays behind in place of one of the sheet's, so a lower route may exist.", "lab_check": "The barriers are unchecked, as we found no measured one for a metal's passage through a known opening. Against related measurements, mostly on supported sheets or bulk crystals, r²SCAN+rVV10 missed two of our marks. Taking a top under the free atom's energy plus 0.3 eV as passable, it gave 4 of 5 reported outcomes (3 of them inferred with DFT's help), but not the only one that was blocked, Au at bilayer silica. For K on graphene it gave a binding 46% (0.46 eV) stronger, and a height just over 7% lower, than those on graphite, against marks of 25% and 7%. It met our marks on 6 bond lengths in graphene's holes (1.2% off on average; 4 are EXAFS fits of N-doped carbon powders) and on adatoms' sites and magnetism (5 of 6 right, but not Co's site).", "known_errors": "The search can miss a lower path or minimum. A second one, with other random starts and twice the effort, moved 5 of 58 random cases' barriers by over 0.1 eV: one down by 0.4 eV (53%), and four up by 8 to 14%. Another learned potential led DFT to a barrier over 0.1 eV lower in 2 of 27 (by 4 to 5%), and to such a deeper minimum in 1 of 28 (by 7% of its binding). Cells about twice as large moved 10 barriers by 0.05 eV on average (1.5% of their mean, but 45% of the smallest), and their binding energies by up to 7%, though the cases that depend most on the k-mesh weren't among them. In 4 cases VASP, on the same structures, differed by up to 0.02 eV in the barrier (at most 8%) and up to 0.13 eV in the binding energy (29% of that one).", "definitions": "A minimum counts if the guest has pulled none of the sheet's atoms from its place and lies within 3.2 Å of the defect's axis, or else only where no other was found. A landing is the lowest such one that an atom dropped from that side relaxed into, which can lie within the sheet, or at which the proposed paths stopped at over 2.1 Å from the middle on that side, if the way from there has the same top. A barrier is the path's top over that landing, so it leaves out the energy to get away again afterwards. The binding energy is the free atom's and the empty sheet's, less that of the deepest minimum that counts, which needn't lie on the path. A height is over the sheet's middle plane, as that lies about the atom. The solid metal is bcc W.", "empty_sheet": {"cell": "Mo27S52O2", "unstrained_lattice_constant_A": 3.172, "faces_are_alike": true, "widest_straight_channel_radius_to_the_nuclei_A": 1.77, "cell_moment_muB": {"r²SCAN+rVV10": 0.0, "HSE06+rVV10": 0.0, "rev-vdW-DF2": 0.0, "RPBE": 0.0}, "highest_filled_and_lowest_empty_level_from_the_upper_vacuum_eV": {"r²SCAN+rVV10": [-6.11, -4.48], "HSE06+rVV10": [-6.43, -4.36]}, "about": "This is the lowest form that was found from starts near the plain cut. One whose atoms have hopped to other sites could be lower.", "largest_move_as_the_opening_relaxed_A": 0.16}, "free_atom_moment_muB": {"r²SCAN+rVV10": 6.0, "HSE06+rVV10": 6.0, "rev-vdW-DF2": 6.0, "RPBE": 6.0}, "energies": {"barrier_from_above_eV": {"r²SCAN+rVV10": 3.66, "HSE06+rVV10": 3.39, "rev-vdW-DF2": 3.55, "RPBE": 3.54}, "binding_energy_eV": {"r²SCAN+rVV10": 4.7, "HSE06+rVV10": 4.87, "rev-vdW-DF2": 5.14, "RPBE": 3.88}, "top_over_the_free_atom_eV": {"r²SCAN+rVV10": -1.04, "HSE06+rVV10": -1.48, "rev-vdW-DF2": -1.59, "RPBE": -0.34}, "deepest_minimum_over_the_solid_metal_eV": {"r²SCAN+rVV10": 3.66}, "top_over_the_solid_metal_eV": {"r²SCAN+rVV10": 7.32}, "deepest_minimum_over_an_adatom_on_the_perfect_sheet_eV": {"r²SCAN+rVV10": -2.77, "HSE06+rVV10": -3.03, "rev-vdW-DF2": -3.0, "RPBE": -2.57}, "top_over_an_adatom_on_the_perfect_sheet_eV": {"r²SCAN+rVV10": 0.89, "HSE06+rVV10": 0.36, "rev-vdW-DF2": 0.55, "RPBE": 0.96}}, "rates": {"about": "log₁₀ of the passages a second of an atom at the upper landing, by Arrhenius's law with an assumed, and not calculated, attempt frequency of 10¹³ per second. It leaves out getting away on the far side, and the atom's leaving by easier ways.", "at_100_C": {"r²SCAN+rVV10": -36.4, "HSE06+rVV10": -32.8, "rev-vdW-DF2": -34.9, "RPBE": -34.8, "spread_in_decades": 3.6}, "at_400_C": {"r²SCAN+rVV10": -14.4, "HSE06+rVV10": -12.4, "rev-vdW-DF2": -13.6, "RPBE": -13.5, "spread_in_decades": 2.0}}, "top_of_the_path": {"nearest_neighbours_A": {"O": [1.88, 2.02], "S": [2.38, 2.47], "Mo": [2.52, 2.53, 2.96, 3.12]}, "guest_hirshfeld_moment_muB": 0.0, "guest_bader_charge_e": 1.55, "sheet_bonds_opened": ["Mo–O from 2.06 to 2.60 Å", "Mo–O from 2.06 to 4.07 Å", "Mo–O from 2.06 to 3.05 Å"], "sheet_bonds_made": ["Mo–S from 4.10 to 2.66 Å", "Mo–S from 4.10 to 2.77 Å"], "largest_move_of_a_sheet_atom_A": 1.4, "cell_moment_muB": {"r²SCAN+rVV10": 0.0, "HSE06+rVV10": 0.0, "rev-vdW-DF2": 0.0, "RPBE": 0.0}, "highest_filled_and_lowest_empty_level_from_the_upper_vacuum_eV": {"r²SCAN+rVV10": [-5.53, -4.7], "HSE06+rVV10": [-5.87, -4.5]}, "energy_of_bending_the_sheet_alone_eV": 8.45}, "lower_minimum_with_an_atom_of_the_sheet_out_of_its_place": {"under_the_deepest_that_counts_eV": 0.08, "from_the_axis_A": 0.72, "nearest_neighbours_A": {"O": [1.71], "S": [2.49, 2.49], "Mo": [2.62, 2.62, 3.04]}, "sheet_bonds_opened": ["Mo–O from 2.06 to 3.97 Å", "Mo–O from 2.06 to 3.97 Å", "Mo–O from 2.06 to 3.53 Å"]}, "structures": {"about": "Cartesian positions in Å, from r²SCAN+rVV10, of the guest and of 24 of the sheet's atoms about its way.", "cell": [[14.276, 8.242, 0.0], [-14.276, 8.242, 0.0], [0.0, 0.0, 17.0]], "empty": ["Mo 3.14 -1.81 0.00", "Mo 1.46 0.84 0.00", "S 3.10 0.01 1.55", "S 3.10 0.01 -1.55", "Mo -1.46 0.84 0.00", "O 0.00 0.00 1.17", "O 0.00 0.00 -1.17", "Mo -3.16 3.63 0.00", "S -1.56 2.68 1.55", "S -1.56 2.68 -1.55", "Mo 0.00 3.63 0.00", "S 1.56 2.68 1.55", "S 1.56 2.68 -1.55", "S 0.00 5.47 -1.56", "Mo 3.16 3.63 0.00", "Mo -3.14 -1.81 0.00", "S -1.54 -2.69 1.55", "S -1.54 -2.69 -1.55", "Mo 0.00 -1.69 0.00", "S 1.54 -2.69 1.55", "S 1.54 -2.69 -1.55", "Mo -4.72 0.92 0.00", "S -3.10 0.01 1.55", "S -3.10 0.01 -1.55"], "top_of_the_path": ["W -0.49 1.10 1.14", "Mo 3.23 -1.87 0.05", "Mo 1.79 0.74 0.13", "S 3.35 -0.09 1.65", "S 3.21 -0.09 -1.59", "Mo -2.63 1.61 -0.12", "O 0.26 -0.48 1.84", "O -0.01 0.10 -0.54", "Mo -3.15 4.03 -0.15", "S -1.64 3.13 1.62", "S -1.57 3.00 -1.70", "Mo 0.00 3.78 0.01", "S 1.42 2.55 1.71", "S 1.57 2.58 -1.44", "S 0.05 5.54 -1.61", "Mo 3.12 3.58 0.06", "Mo -3.14 -1.91 0.04", "S -1.58 -2.81 1.64", "S -1.47 -2.66 -1.46", "Mo 0.06 -1.83 0.23", "S 1.67 -2.84 1.64", "S 1.54 -2.67 -1.46", "Mo -4.96 0.65 -0.06", "S -3.19 -0.06 1.59", "S -3.22 -0.11 -1.63"]}, "run_times": ["relaxation with r²SCAN+rVV10 in our DFT code (3 atoms): 6 s on 8 vCPUs (AMD EPYC).", "starting structures, relaxed by the learned potential PET-MAD-S 1.6 (81 atoms): 46 s on 4 vCPUs (AMD EPYC).", "r²SCAN+rVV10 relaxations in our DFT code, with searches for lower electronic states, 12 runs (81 to 82 atoms): 117 to 1,016 s each on 16 vCPUs (AMD EPYC, Intel Xeon).", "a search for resting places and paths, by the learned potential PET-MAD-S 1.6 (82 atoms): 2,167 s on 8 vCPUs (AMD EPYC).", "r²SCAN+rVV10 climbing elastic band in our DFT code, with a search for lower electronic states at its top, 2 runs (82 atoms): 913 to 1,137 s each on 16 vCPUs (AMD EPYC).", "single points in our DFT code, with searches for lower electronic states, by r²SCAN+rVV10, rev-vdW-DF2, RPBE, 4 runs (1 to 82 atoms): 75 to 1,112 s each on 16 vCPUs (AMD EPYC).", "HSE06+rVV10 single point in our DFT code, started from r²SCAN+rVV10's, with searches for lower electronic states, 4 runs (1 to 82 atoms): 14 to 77 s each on one H200.", "single points in our DFT code, with searches for lower electronic states, by r²SCAN+rVV10 (81 atoms): 266 s on 16 vCPUs (AMD EPYC).", "r²SCAN+rVV10 relaxation of the solid metal in our DFT code (1 atoms): 14 s on 8 vCPUs (AMD EPYC)."]}